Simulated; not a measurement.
{"formula": "GaMo4S8", "space_group": "F-43m", "property": "relaxed structure and ground state", "method": {"name": "PBEsol", "program": "VASP 6.6.1", "in_general": "The crystal is relaxed with density functional theory in VASP, a plane-wave PAW code, using PBEsol, a GGA functional, with spin. DFT starts from a learned potential's guess (PET-MAD or PET-OMat) where that lies near the starting structure, and from the starting structure too where the guess goes far. A few collinear magnetic orders are tried wherever a moment survives, and the relaxation keeps the starting symmetry unless such an order lowers it. All this is at 0 K, for perfectly ordered crystals, without zero-point energy, spin–orbit coupling, a Hubbard U or long-range dispersion forces. VASP gives the energies, forces and stresses, and our own optimiser moves the atoms and the cell, with the stress corrected for the finite cutoff.", "caveats": ["The ground state's runs didn't search the filling of the open d or f shell, so a state of lower energy, perhaps with a gap, may have been missed."]}, "caution": "Some of these results are doubtful; see the notes after them.", "structure": {"cell": {"a": 9.668}, "sites": [["Ga", "4a", 0, 0, 0], ["Mo", "16e", 0.3973, 0.3973, 0.3973], ["S", "16e", 0.1363, 0.1363, 0.1363], ["S", "16e", 0.6348, 0.6348, 0.6348]], "relaxed_in": "PBEsol", "starting_structure": "a measured one from the Crystallography Open Database", "before_relaxation": {"space_group": "F-43m", "cell": {"a": 9.74}, "sites": [["Ga", "4a", 0, 0, 0], ["Mo", "16e", 0.3974, 0.3974, 0.3974], ["S", "16e", 0.135, 0.135, 0.135], ["S", "16e", 0.6343, 0.6343, 0.6343]]}}, "values": {"volume_Å3_per_atom": 17.38, "density_g_per_cm3": 5.22, "formation_energy_eV_per_atom": -0.859, "band_gap_eV": 0.0, "magnetic_order": "ferromagnetic", "net_spin_moment_μB_per_formula_unit": 0.99, "largest_atomic_spin_moment_μB": 0.15}, "measured": ["Measured at an unlisted temperature: a = 9.740 Å (Journal of Solid State Chemistry, 1984; COD 1008242). The relaxed volume is 2.2% smaller. In the measured cell, the relaxed fractional coordinates put every atom within 0.03 Å of its measured place."], "notes_on_the_results": {"notes": ["Relaxed GaMo₄S₈: space group F-43m, 13 atoms in the primitive cell, 17.38 Å³ per atom, 5.22 g/cm³", "Neighbours: Ga has 4 S at 2.28 Å [GaS₄ tetrahedron]. Mo has 6 S (3 at 2.34 and 3 at 2.57 Å) and 3 Mo at 2.81 Å [MoS₆ octahedron, angles 75 to 104°]. S1 has 1 Ga at 2.28 Å and 3 Mo at 2.57 Å. S2 has 3 Mo at 2.34 Å.", "Formation energy: −0.859 eV per atom, from α-Ga (space group Cmce), bcc Mo (space group Im-3m) and orthorhombic S₈ (space group Fddd).", "Magnetism: ferromagnetic, with a net moment of 0.99 μB per formula unit (μ₀M = 0.051 T). The moments within atomic spheres, whose radii are about 0.4 of each atom's shortest bond and so grow with it, are Mo 0.15 μB. DFT often gives a metal weak moments that the real one lacks, so these may not be real.", "This is the lowest state found from 12 collinear starts. On the structure relaxed from parallel spins, rougher runs with fewer k-points give the states these energies in meV per Mo: parallel, 0; no moments, +4.9. With the full k-points, and relaxed only where that promised a gain, the best other state lies 4.9 meV per Mo higher.", "Band gap (PBEsol): none, so it is a metal. Its Fermi level lies about 0.1 eV below a gap of about 1.1 eV, with 1 hole between them for every 13 atoms. The density of states at the Fermi level, averaged over about 0.1 eV, is 0.78 per eV per atom. Its spin polarisation is 63%, in favour of the minority spin. It is a half-metal: the majority spin has a gap of 1.23 eV, with the Fermi level 0.06 eV above the gap's lower edge. But the average reaches an edge of that gap, so the polarisation isn't a half-metal's 100% in the other spin, and the crystal may only be near one."]}, "run_times": {"this_calculation": ["VASP, PBEsol single point, 17 runs (13 atoms): from 24 s (5×5×5 k-mesh, light settings) to 1.8 min (4×4×4 k-mesh, spin-polarised, light settings) on 16 vCPUs, summing to 17 min.", "VASP, PBEsol single point, 3 runs (26 atoms, 64 k-points, spin-polarised, light settings): 97 s to 3.2 min each on 32 vCPUs, summing to 7.4 min.", "The learned potential PET-OMat, finite-difference Hessian to precondition DFT's relaxation, 4 runs (13 atoms): 7 to 14 s each on 4 vCPUs (AMD EPYC), summing to 41 s.", "VASP, PBEsol relaxation, 4 runs (13 atoms, spin-polarised): from 2.2 min (5×5×5 k-mesh, 4 steps) to 8.6 min (5×5×5 k-mesh, 5 steps) on 16 vCPUs, summing to 25 min.", "VASP, PBEsol single point with band energies (13 atoms, 6×6×6 k-mesh, bands at 32 k-points, spin-polarised): 2.9 min on 16 vCPUs (AMD EPYC).", "Together these used 16 vCPU-hours."]}}